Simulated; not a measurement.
{"formula": "Pd3Zn2Al2", "space_group": "R-3m", "property": "optical response and colour of a metal", "method": {"name": "r²SCAN", "program": "dft", "known_error": "In our tests on 21 metals, its reflectance near 633 nm missed the measured one by 4 percentage points in the median, but by 19 to 28 in copper, TiN and AuAl₂, and in an earlier test by 38 in VN."}, "notes": ["The spectrum is that of independent particles, without local fields or spin–orbit coupling. The free electrons' damping isn't calculated, but taken as 0.1 eV. The transitions between bands are smeared by 0.1 eV, and their lifetimes, which would smooth peaks and dips, are left out.", "A reflectance is a flat surface's at normal incidence, and the colour is that of its mirror reflection in daylight. They and ε are means over polarisations. The film is free-standing and has that mean ε, and the sunlight is AM1.5G. The sphere is far smaller than the wavelength, and a value for a range is a mean over photon energy.", "The lowest plasmon is taken as the first energy at which ε₁ rises through zero with an ε₂ under 2, or under 5 if that zero is sharp. The strongest peak of energy loss can lie far higher. Over 8 eV ε₁ often grazes zero, so the plasmon can be many eV wide, and another zero could have counted. Its energy hasn't been tested against measurement."], "values": {"unscreened_plasma_energy_of_free_electrons_eV": 6.43, "least_unscreened_plasma_energy_over_polarisations_eV": 5.64, "polarisation_of_plasmon_and_onset": "across c", "lowest_plasmon_eV": 16.68, "interband_onset_eV": null, "reflectance_percent": {"450 nm": 56, "550 nm": 75, "633 nm": 78, "650 nm": 78}, "permittivity_at_633_nm": {"ε1": -17, "ε2": 12}, "interband_ε2": {"0.5 eV": 32, "0.75 eV": 20, "1 eV": 24, "1.25 eV": 43, "1.5 eV": 28, "2 eV": 11, "3 eV": 4.6, "5 eV": 6.8}, "plasmonic_quality_−ε1/ε2_at_633_nm": 1.4, "colour_CIELAB": {"L*": 89, "a*": -2, "b*": 15, "C*": 15}, "sunlight_absorbed_by_an_opaque_piece_percent": 28, "daylight_through_a_10_nm_film_percent": 38, "width_of_hyperbolic_range_eV": 0.0, "absorption_of_a_small_sphere_in_water_um2_per_um3": {"400 to 700 nm": 32, "700 to 1350 nm": 3.4}, "mean_interband_ε2_from_800_to_2500_nm": 29}, "structure": {"cell": {"a": 4.234, "c": 20.541}, "sites": [["Pd", "3a", 0, 0, 0], ["Pd", "6c", 0, 0, 0.2568], ["Zn", "6c", 0, 0, 0.132], ["Al", "6c", 0, 0, 0.3844]], "relaxed_in": "r²SCAN", "starting_structure": "a calculated one from the Alexandria database"}, "ground_state": {"method": "r²SCAN", "program": "dft", "energy_above_hull_meV_per_atom": 68, "magnetic_order": "none"}, "notes_on_the_results": {"notes": ["The free electrons' plasma energy is 6.43 eV (6.8 across c and 5.6 along c). The plasmon is given for light polarised across c, where the crystal conducts best. That polarisation's ε₁ first rises through zero at 3.29 eV, but with an ε₂ of 4.2 that is too damped to count as a plasmon. With such a loss a zero counts only if its width is under a fifth of its energy, and this one's width is 1.05 eV. The lowest zero that is sharp, or has little loss, is the plasmon at 16.68 eV.", "Up to 8 eV, the mean ε₂ of the transitions between bands has local peaks of 43 at 1.2 eV and 8.7 at 4.3 eV. For light polarised across c, the ε₂ of the transitions between bands is already over 1 at 0.3 eV, the lowest energy that is looked at, so no onset is given. A clear window, in which it stays under 1 just above the plasmon, is looked for only where the plasmon lies under 5 eV.", "At 633 nm, depending on the polarisation, it reflects 79% across c and 75% along c, a contrast of 4 points.", "Between 0.5 and 5 eV, a small sphere of it in water absorbs with its most prominent peak at 3.02 eV, where its cross-section for each volume is 67 μm² per μm³ and ε is −2.5 + 4.2i for the polarisation that absorbs most. The sphere's plasmon needs ε₁ near −3.5 and a small ε₂.", "From 7.09 eV to 7.60 eV, ε₁ is negative for one polarisation and positive for another, and that is the widest of several such stretches. But to count as hyperbolic it has to be larger in size than ε₂ in both, and no such range is 0.05 eV wide. Within that stretch it comes nearest at 7.39 eV, where ε is −0.36 + 3.3i across c and 0.38 + 3.5i along c."]}, "run_times": {"this_property": ["r²SCAN single point with independent-particle optics (7 atoms, 500 k-points, 91 bands, k·p interpolation between the k-points): 59 s on 4 vCPUs (Intel Xeon)."]}}